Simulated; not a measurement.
{"property": "adsorption energy", "adsorbate": "H", "adsorbate_name": "hydrogen atom", "adsorbate_formula": "H", "surface": "bare Ru(0001)", "series": ["Adsorption of single atoms on bare Ru(0001), changing the element", "Adsorption of H on the close-packed faces of bare metals, changing the metal", "Adsorption of H on the metals, nitrides and oxides that meet in selective deposition, changing the surface", "Adsorption of H on Ru(0001), changing how the surface is ended"], "definition": "The energy of the slab with one adsorbate, less those of the relaxed clean slab and the free adsorbate, so that a negative one means binding. It has no zero-point, thermal or spin–orbit term.", "method": "Plane-wave PAW DFT, with a dipole correction and Gaussian smearing of 0.2 eV, extrapolated to none. r²SCAN+rVV10 relaxed the slabs at a cutoff of 570 eV with a shifted 2×2 mesh, and their energies are single points with a shifted 3×3 mesh. rev-vdW-DF2, vdW-DF2 and RPBE each relaxed the lowest structure and its references again, with no search of its own (so a looser form may be lower in it) and with the slab scaled to its own lattice, at 510 eV (570 for vdW-DF2). The free adsorbate is in a box, at Γ with 0.01 eV of smearing. The DFT code's cutoffs are the middle of a smooth edge, and its single points have its search for lower electronic states. The slab's runs have no spin, and that with the adsorbate was tested for a magnetic state.", "slab": "The slab was cut from the bulk crystal, with 4 atomic layers. The lowest 2 are held at the bulk's places. Its cell has 64 Ru, and one adsorbate on one side, which is 0.99 per nm².", "search": "The learned potential PET-MAD with D3 and another learned potential proposed poses from 128 starts and 16 further moves. DFT took a few steps in 5 trials, and went on to relax 2. The search didn't look for reactions with the surface or for sites beneath it, which may lie lower. Starts were put in contact, so a barrier may lie between the gas and a structure here.", "known_errors": "Against 21 measured energies of atoms, CH₃, CO and NO on late transition metals, most at a higher coverage than ours, r²SCAN+rVV10 failed our check. It missed them by 0.55 eV on average (23% of their mean), always binding too strongly, and changes between like cases by 0.14 eV (38%). The other methods' errors in the energies were 20% in rev-vdW-DF2, 8% in vdW-DF2 and 8% in RPBE. For CO and NO alone r²SCAN+rVV10's error was 51%, and it put CO on another site on 4 of 5 metals where it is measured on top. Against the RPA on its own structures, on Cu, Ru, Mo and TiN, r²SCAN+rVV10 bound molecules more strongly by 0.42 eV on average (44%, in 38 cases), and atoms and radicals by 0.45 eV (12%, in 17). rev-vdW-DF2 did so by 21% and 13%. In 70 random cases, two searches that were at least as thorough as this one differed by over 0.05 eV in five (by up to 1.2 eV, or about 50%), and in a sixth only one of them found a minimum with the molecule whole. So a lower structure is missed in a few per cent or more. In 25 cases, 1.3 to 2 times the area moved the energy by 0.02 eV on average (1%), and 0.19 at most. On ten metallic faces two more held layers moved CO's and O's energies by 0.06 eV on average (2%), and by 0.13 at most.", "adsorption_energy_eV": {"r²SCAN+rVV10": -3.05, "rev-vdW-DF2": -3.05, "vdW-DF2": -2.77, "RPBE": -2.78}, "agreement": "The 4 functionals agree on the sign. They span 0.28 eV, or 9% of r²SCAN+rVV10's value.", "the_same_from_half_of_H2_eV": {"r²SCAN+rVV10": -0.71, "rev-vdW-DF2": -0.62, "vdW-DF2": -0.32, "RPBE": -0.49}, "in_r²SCAN+rVV10": {"geometry": {"about": "A bond here is a distance within 0.4 Å of the sum of two covalent radii, or 0.3 Å with H.", "binding": "It is bonded to 3 Ru of the surface, in a hollow with no atom of the next layer beneath it.", "bonds_to_the_surface": {"adsorbate H to surface Ru": {"ang": [1.89, 1.9, 1.9], "bond_index_ICOBI": [0.23, 0.23, 0.23]}}, "height_of_its_lowest_H_over_the_outermost_Ru_ang": 1.08, "largest_move_in_the_slab_but_for_H_ang": {"Ru": 0.03}, "shortest_distance_to_its_periodic_images_ang": 10.79}, "parts_of_the_energy_eV": {"straining_the_slab": 0.02, "joining_the_two_in_those_shapes": -3.07}, "rVV10's_term_within_the_whole_eV": -0.04, "bader_charges_e": {"net_on_the_adsorbate's_atoms": -0.29, "at_its_closest_bonds_before_and_after": {"surface Ru": [-0.06, 0.03]}}, "work_function_clean_and_covered_eV": [5.15, 5.15], "d_band_centre_of_the_clean_site_from_the_fermi_level_eV": {"Ru": -1.59}, "moments_muB": {"free_adsorbate": 1.0, "clean_slab": 0.0, "slab_with_the_adsorbate": 0.0, "of_which_on_the_adsorbate_by_hirshfeld": 0.0}, "vibrations": {"about": "Harmonic and unscaled. The slab is fixed. Modes against the surface are rough, and those under 100 cm⁻¹ aren't listed.", "adsorbed_per_cm": [1111, 814, 789], "change_of_zero_point_energy_on_adsorption_eV": 0.17}, "other_relaxed_structures": [{"binding": "It is bonded to 3 Ru of the surface, in a hollow with an atom of the next layer beneath it.", "closest_bonds": ["adsorbate H to surface Ru, 1.88 Å", "adsorbate H to surface Ru, 1.90 Å"], "energy_from_the_same_zero_eV": -2.99}], "structure": {"about": "In Å, from the slab's nearest atom, with z along the outward normal.", "cell_ang": [[10.788, 0.0, 0.0], [-5.394, 9.343, 0.0], [0.0, 0.0, 23.0]], "adsorbate": ["H 1.36 -0.78 1.05"], "nearest_atoms_of_the_slab": ["Ru 0.00 0.00 0.00", "Ru 1.36 -2.36 0.00", "Ru 2.73 0.00 0.00", "Ru -1.35 -2.35 -0.02", "Ru 1.36 2.34 -0.02", "Ru 4.07 -2.35 -0.02", "Ru 0.02 -1.57 -2.07", "Ru 1.37 0.77 -2.07", "Ru 2.71 -1.57 -2.07", "Ru -2.68 -0.01 -0.03"]}}, "as_the_other_functionals_relaxed_it": {"rev-vdW-DF2": {"lattice_longer_by_percent": 0.5, "bond_from_its_H_to_Ru_ang": 1.9}, "vdW-DF2": {"lattice_longer_by_percent": 3.6, "bond_from_its_H_to_Ru_ang": 1.93}, "RPBE": {"lattice_longer_by_percent": 1.4, "bond_from_its_H_to_Ru_ang": 1.9}}, "orbital_levels_from_the_vacuum_eV": {"about": "An empty level within 1.2 eV of the vacuum is left out.", "r²SCAN+rVV10": {"free_adsorbate": {"highest_filled": -7.98}}}, "runs_below": "They are those on the slab with its adsorbate, and any that ran out of memory. The references' had like inputs, and are left out with their warnings. The first steps were stopped after six on purpose, which the DFT code can call a failure.", "run_times": ["relaxations with a learned potential, and not DFT, 2 runs (65 atoms): 1 to 4 s each on one shared H100.", "anneals by molecular dynamics, and relaxations with a learned potential, and not DFT (65 atoms): 29 s on one shared H100.", "search for poses with the learned potential PET-MAD-S 1.6.0 and D3 (65 atoms): 266 s on 16 vCPUs (AMD EPYC).", "r²SCAN+rVV10 first steps from several poses in the DFT code, 2 runs (65 atoms): 120 to 306 s each on 8 vCPUs (AMD EPYC).", "r²SCAN+rVV10 forces at displaced structures, for vibrations, in the DFT code (65 atoms): 227 s on 8 vCPUs (AMD EPYC).", "r²SCAN+rVV10 single point (65 atoms): 534 s on 16 vCPUs (AMD EPYC).", "r²SCAN+rVV10 single point (65 atoms): 274 s on 8 vCPUs (AMD EPYC).", "rev-vdW-DF2 relaxation (65 atoms): 57 s on 8 vCPUs (AMD EPYC).", "rev-vdW-DF2 single point (65 atoms): 75 s on 8 vCPUs (AMD EPYC).", "vdW-DF2 relaxation (65 atoms): 65 s on 8 vCPUs (AMD EPYC).", "vdW-DF2 single point (65 atoms): 72 s on 8 vCPUs (AMD EPYC).", "RPBE relaxation (65 atoms): 41 s on 8 vCPUs (AMD EPYC).", "RPBE single point (65 atoms): 50 s on 8 vCPUs (AMD EPYC)."]}